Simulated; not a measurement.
{"formula": "Rb2UF8", "space_group": "Imm2", "property": "refractive index and optical absorption", "method": {"name": "r²SCAN by independent particles, moved to HSE06's gap, without excitons, local fields, phonons or spin–orbit coupling", "program": "dft", "known_error": "In our tests on 54 crystals with direct gaps over 1.2 eV, it missed the refractive index measured below the gap by 3% on average, while Abbe numbers were about a quarter too high, and absorption near the edge was often only half the measured."}, "notes": ["The onsets share the error of HSE06's gap. In our three tests on gaps that end in an empty f level, HSE06 without spin–orbit coupling lay 0 to 1.1 eV above the measured optical gap.", "The remaining notes are on the crystal's structure and ground state.", "In our tests against measurement, r²SCAN bound uranium's fluorides and chlorides too strongly, by 0.06 to 0.24 eV per atom, and most at its highest valences.", "Where empty 5f levels set the gap, that in r²SCAN can be far narrower than a hybrid functional's, and we haven't tested it against measurement.", "With spin–orbit coupling a gap in r²SCAN is usually too narrow, so it needn't be nearer the real one than the gap without."], "caution": "Some of these results are doubtful; see the notes after them.", "values": {"refractive_index_at_long_wavelengths": 1.6, "electronic_permittivity": 2.55, "refractive_index_at_589_nm": 1.63, "refractive_index_at_589_nm_by_polarisation": {"along a": 1.63, "along b": 1.66, "along c": 1.61}, "birefringence_at_long_wavelengths": 0.047, "birefringence_at_589_nm": 0.051, "abbe_number": 24, "onset_of_direct_absorption_at_1_per_μm_eV": 4.68, "onset_above_band_gap_eV": 0.04, "onset_of_direct_absorption_at_10_per_μm_eV": 4.75, "direct_absorption_at_589_nm_per_μm": 0, "efficiency_of_an_ideal_solar_cell_0.5_μm_thick_by_direct_absorption_percent": 0.0}, "structure": {"cell": {"a": 6.112, "b": 12.45, "c": 5.189}, "sites": [["Rb", "4d", 0, 0.3183, 0], ["U", "2a", 0, 0, 0.1304], ["F", "4c", 0.2733, 0, 0.3737], ["F", "4d", 0, 0.1489, 0.3479], ["F", "8e", 0.2088, 0.1031, 0.9168]], "relaxed_in": "r²SCAN", "starting_structure": "a calculated one from the Alexandria database"}, "ground_state": {"method": "r²SCAN", "program": "dft", "energy_above_hull_meV_per_atom": 0, "magnetic_order": "none"}, "notes_on_the_results": {"notes": ["Every transition is moved up by 1.39 eV, which makes the least direct gap 4.67 eV, as in HSE06. The band gap in HSE06 is 4.64 eV, and without phonons nothing is absorbed between the two.", "The transition across r²SCAN's least direct gap, at Γ, is forbidden or nearly so: its Kane energy 2|p|²/m is under 0.01 eV. No transition at that point up to 3.0 eV higher has a mean Kane energy of 1 eV. But absorption is strong just above that gap, so the transition across the least direct gap doesn't describe the edge.", "Some polarisation reaches 1 per μm at 4.67 eV, and at 4.82 eV all of them do, a spread of 0.15 eV. By axis, it is first reached at 4.82 eV along a, 4.70 eV along b and 4.67 eV along c.", "Up to 12 eV, the mean ε₂, smoothed by 0.1 eV, has peaks of 3.6 at 5.3 eV, 1.8 at 6.9 eV, 1.8 at 7.6 eV and 2.2 at 8.0 eV.", "With an empty 5f shell, the real absorption can begin far under HSE06's gap. UO₃'s begins about 1 eV under it (Wei et al., Chem. Sci. 16, 6744, 2025), and uranyl salts absorb from 2.5 eV (Skrodzki et al., Sci. Rep. 8, 11629, 2018), though our HSE06 gives UO₂F₂ a gap of 5.0 eV. If p, d or f levels of uranium form a band edge, spin–orbit coupling mixes them, which can brighten a weak or forbidden transition, though not one that parity forbids, and can shrink the spread between polarisations. r²SCAN misplaces the f levels of uranium, so the transitions from or to them are unreliable.", "Spin–orbit coupling, which is left out, narrows the least direct gap by 0.60 eV, and may move the onsets by as much."]}, "run_times": {"this_property": ["HSE06 single point with band energies (11 atoms, 32 k-points, bands at 5 k-points): 47 s on 16 vCPUs (AMD EPYC).", "r²SCAN single point with independent-particle optics (11 atoms, 96 k-points, 48-point k-mesh for the optics, 96 bands, k·p interpolation between the k-points): 35 s on 4 vCPUs (AMD EPYC).", "r²SCAN single point with independent-particle optics (11 atoms, 96 k-points, 1 k-point for the optics, 32 empty bands): 19 s on 4 vCPUs (AMD EPYC).", "Together these used 16 vCPU-minutes."]}}